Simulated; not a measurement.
{"formula": "Rh5Pt6Cu", "space_group": "Immm", "property": "magnetic ordering temperature, exchange couplings and magnons", "method": {"name": "r²SCAN linear response, with a classical Monte Carlo", "program": "The DFT code and UppASD 6.0.2"}, "notes": ["The spins are turned slightly, with all the electrons free to relax, and the energy is mapped on E = −Σ J e·e over pairs of unit vectors, so a positive J favours parallel spins.", "The model leaves out anisotropy, which can hold a collinear order against a small gain.", "The Curie–Weiss temperature is much rougher than an ordering temperature, and can have the wrong sign where couplings compete.", "A coupling's neighbours are the number of such pairs that an atom of its first site has, on average.", "An element's sites are numbered as they come in the structure.", "The values leave out spin–orbit coupling.", "The remaining notes are on the crystal's structure and ground state.", "The magnetic orders were compared without spin–orbit coupling, which is strong on Rh, and can change which is lowest.", "r²SCAN can give a metal moments that are too large, or that the real one lacks, and can choose the wrong order."], "caution": "Some of these results are doubtful; see the notes after them.", "structure": {"cell": {"a": 3.861, "b": 7.744, "c": 11.566}, "sites": [["Rh", "2a", 0, 0, 0], ["Rh", "4i", 0, 0, 0.3328], ["Rh", "4j", 0.5, 0, 0.166], ["Pt", "4h", 0, 0.2462, 0.5], ["Pt", "8l", 0, 0.2524, 0.1657], ["Cu", "2d", 0.5, 0, 0.5]], "relaxed_in": "r²SCAN", "starting_structure": "a calculated one from the Alexandria database"}, "values": {"curie_temperature_K": null, "mean_field_temperature_K": null, "curie_weiss_temperature_K": 277, "model_keeps_the_order": false, "magnon_bandwidth_meV": null, "mean_spins_with_what_they_induce_μB": {"Rh1": 1.14, "Rh2": 0.87, "Rh3": 0.62, "Pt1": 0.39}, "chief_couplings": [{"pair": "Rh2–Pt1", "distance_Å": 2.72, "neighbours": 2, "J_meV": 11.2}, {"pair": "Rh1–Rh3", "distance_Å": 2.72, "neighbours": 4, "J_meV": 10.8}, {"pair": "Rh2–Rh3", "distance_Å": 2.73, "neighbours": 2, "J_meV": 14.0}, {"pair": "Rh2–Rh3", "distance_Å": 5.47, "neighbours": 2, "J_meV": -4.9}, {"pair": "Rh2–Rh3", "distance_Å": 5.47, "neighbours": 4, "J_meV": -2.4}, {"pair": "Rh3–Pt1", "distance_Å": 2.75, "neighbours": 2, "J_meV": 5.0}, {"pair": "Rh1–Pt1", "distance_Å": 2.75, "neighbours": 4, "J_meV": 16.7}, {"pair": "Pt1–Pt1", "distance_Å": 3.81, "neighbours": 1, "J_meV": -0.4}, {"pair": "Rh3–Rh3", "distance_Å": 5.44, "neighbours": 2, "J_meV": -3.6}]}, "ground_state": {"method": "r²SCAN", "program": "dft", "energy_above_hull_meV_per_atom": 23, "magnetic_order": "ferromagnetic"}, "notes_on_the_results": {"notes": ["In this calculation it is a metal. The moment on Pt2 (0.25 μB) counts as induced, and not as a spin. Induced moments are by Hirshfeld's partitioning.", "All of one atom's couplings add up to: Rh1 +129, Rh2 +76.7, Rh3 +44.6, Pt1 +86.3 meV. The model fades them out between 12 and 24 Å, and each sum is of the faded ones, though the chief couplings are given whole. Couplings that aren't listed change these sums markedly.", "Cooled in UppASD, the model ends in a spiral with a period of about 29 Å, 0.47 meV per spin below this order. That gain is 1.2% of the cooled state's energy. In that state the Rh1–Rh3 pairs at 2.72 Å that are parallel in this order have a mean cosine of +0.78, and the Rh2–Rh3 pairs at 5.47 Å that are parallel in this order have a mean cosine of +0.80.", "In a classical Monte Carlo (UppASD) the cooled state orders at 223 K, against 330 K in mean field. Since that state isn't the collinear order that was calculated, neither of its temperatures is given as a value. Couplings from small turns may not hold so far from the calculated order, so they suggest only that turning some spins would lower it. Moments this small change their size as they turn, which the model leaves out, so the temperatures may be wrong by a factor of two or more.", "The response is on a k-mesh of 675 points, with a smearing of 0.1 eV.", "A metal's distant couplings converge slowly. In our test on 142 metals of up to 16 atoms, by the force theorem, a k-mesh 1.5 times as fine, with the couplings faded out by 36 Å, changed the mean-field temperature by a median 1%. It changed those stiffnesses and magnon speeds that we would give as values by a median 3%, and one in ten by over 14%, and it reversed the order's stability against small turns in 9 of the metals."]}, "run_times": {"this_property": ["r²SCAN single point (12 atoms, 96 k-points, spin-polarised, light settings): 19 s on 4 vCPUs (Intel Xeon).", "r²SCAN single point with exchange couplings (12 atoms, 675 k-points, spin-polarised): 15 min on 16 vCPUs (Intel Xeon).", "UppASD, classical Heisenberg Monte Carlo temperature scan with the model's ground state (7 spins and 8,315 couplings per cell, supercells of some thousands of spins): 4.8 min on 4 vCPUs (AMD EPYC).", "Together these used 4.4 vCPU-hours."]}}